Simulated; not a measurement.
{"formula": "WS2", "space_group": "P6_3/mmc", "property": "surface energy and band edges", "of": {"face": "(0 0 0 1)", "termination": "S, with W at 1.56 Å beneath it as cut"}, "method": {"name": "r²SCAN+rVV10 on a slab, with HSE06 for the band edges that are marked so", "program": "dft", "known_error": "In our tests on ten faces, ionisation energies were on average 0.4 eV off in HSE06 and 0.8 in r²SCAN, and up to 1.1 and 1.7 too low (MgO), and seven faces' affinities 0.3 and 0.4 eV off on average, and up to 0.9 and 1.2; the surface energy is untested."}, "notes": ["Layers, chains or molecules can stay where the learned potential left them, with forces under the limit, so the outer atoms' moves are unsure.", "The cut breaks no bond between nearest neighbours.", "The slab is bare and stoichiometric. A learned potential (PET-OMat) chose its cut and starting positions, from which r²SCAN+rVV10 relaxed it, with its middle held. A reconstruction may have been missed.", "The values leave out spin–orbit coupling.", "The remaining notes are on the crystal's structure and ground state.", "A crystal with this formula and space group has been made, but this one began from another, predicted structure, and needn't have the same arrangement of atoms.", "The gap in r²SCAN+rVV10 is typically 20 to 30% too narrow, by our tests."], "values": {"surface_energy_J_per_m2": 0.18, "cleavage_energy_meV_per_A2": 22.4, "ionisation_energy_eV": 5.29, "electron_affinity_eV": 4.08, "ionisation_energy_hse06_eV": 5.47, "electron_affinity_hse06_eV": 3.81, "gap_at_face_eV": 1.22, "tensile_surface_stress_averaged_over_directions_N_per_m": 0.1, "outer_atoms_move_out_from_slab_middle_A": {"S": 0.0}}, "measured": ["Measured on WS2 (R3m): electron affinity 3.62 eV (film, 1 layer, inverse photoemission with UPS).", "Measured on WS2 (R3m): ionisation energy 5.74 eV (film, 1 layer)."], "structure": {"cell": {"a": 3.173, "c": 12.623}, "sites": [["W", "2b", 0, 0, 0.25], ["S", "4f", "1/3", "2/3", 0.1263]], "relaxed_in": "r²SCAN+rVV10", "starting_structure": "a calculated one from the Open Quantum Materials Database", "slab": {"atoms": 12, "thickness_A": 25.2, "surface_cell": {"a": 3.17, "b": 3.17, "gamma": 120.0}}}, "ground_state": {"method": "r²SCAN+rVV10", "program": "dft", "energy_above_hull_meV_per_atom": 6, "magnetic_order": "none"}, "notes_on_the_results": {"notes": ["The remaining notes are on the crystal's structure and ground state.", "The crystal lies 6 meV per atom above another structure of this formula, a measured one (COD 9012191) in space group P6_3/mmc too but with its atoms arranged differently."]}, "run_times": {"this_property": ["The learned potential PET-OMat, first guess at the structure, which DFT may not use (6 atoms): 10 s on 4 vCPUs (AMD EPYC).", "The learned potential PET-OMat, screening and relaxations of candidate slabs (at most 128 atoms, 14 faces): 3.2 min on 16 vCPUs (AMD EPYC).", "r²SCAN+rVV10 relaxation in a fixed cell, 2 runs (36 k-points, cell with vacuum, 2 steps): 7 s (6 atoms) and 19 s (12 atoms) on 4 vCPUs.", "r²SCAN+rVV10 single point, 4 runs: from 5 s (6 atoms, 98 k-points) to 9 s (12 atoms, 49 k-points, cell with vacuum) on 4 vCPUs (AMD EPYC), summing to 27 s.", "r²SCAN+rVV10 single point with band energies, 3 runs: from 6 s (6 atoms, 98 k-points, bands at 1 k-point) to 12 s (6 atoms, 243 k-points, bands at 1 k-point) on 4 vCPUs, summing to 29 s.", "HSE06 single point with band energies (6 atoms, 243 k-points, bands at 4 k-points): 18 s on 16 vCPUs (AMD EPYC).", "HSE06 single point (6 atoms, 16 k-points, cell with vacuum): 8 s on 16 vCPUs (AMD EPYC).", "Together these used 64 vCPU-minutes."]}}